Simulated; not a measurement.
{"formula": "SrCu2GeSe4", "space_group": "Ama2", "property": "point defect", "of": {"defect": "Sr vacancy"}, "method": {"name": "r²SCAN supercell at one k-point, searched from several starting structures in PBEsol, corrected for its size, and set against HSE06's band edges", "program": "VASP 6.6.1, with our DFT code for the band edges and the permittivity, and pydefect 0.10.1 for the correction"}, "notes": ["Charges from +2 to −2 were calculated, in a supercell of 48 atoms whose images lie 10.8 Å apart. There, at one mean-value k-point, away from Γ, VASP relaxed 21 defect structures with PBEsol, and then, with r²SCAN, the best at each charge that the defect held. A relaxation stops, often at its first step in the second functional, once it is predicted to gain under 4 meV more in the first or 8 meV in the second, and that gain is counted. One that runs out of steps may have up to 50 meV left. The size correction (after Kumagai and Oba) uses a static permittivity of 11.5 to 12.7 by axis.", "At a charge of 0 or above, the vacancy's holes can bond the anions around it in many ways. So further starting structures brought those anions together, or moved one towards the empty site. The most promising new structures, if any, were also relaxed in r²SCAN, and count where it finds them clearly lower. A still lower one isn't ruled out.", "The remaining notes are on the crystal's structure and ground state.", "r²SCAN puts Cu's and Ag's filled d levels too high, so such a compound's gap is typically 0.6 to 1.1 eV too narrow, and can close."], "caution": "Some of these results are doubtful; see the notes after them.", "structure": {"cell": {"a": 10.763, "b": 10.816, "c": 6.57}, "sites": [["Sr", "4a", 0, 0, 0], ["Cu", "8c", 0.1301, 0.2189, 0.4054], ["Ge", "4b", 0.25, 0.3536, 0.903], ["Se", "4b", 0.25, 0.0522, 0.2451], ["Se", "4b", 0.25, 0.3934, 0.2587], ["Se", "8c", 0.0765, 0.2471, 0.7589]], "relaxed_in": "r²SCAN", "starting_structure": "a calculated one from the Materials Project"}, "values": {"host_band_gap_eV": 1.7, "stable_charges": [0, -1, -2], "further_charges_may_be_stable": true, "transition_levels": [{"charges": "0/-1", "above_valence_band_eV": null, "below_conduction_band_eV": null}, {"charges": "-1/-2", "above_valence_band_eV": 0.25, "below_conduction_band_eV": 1.45}], "formation_energy_with_fermi_level_at_valence_band_top_eV": {"0": null, "-1": 2.23, "-2": 2.47}, "formation_energy_with_fermi_level_in_mid_gap_eV": 0.78, "growth_for_these_energies": {"favours_the_defect": "most", "chemical_potentials_from_elements_at_0_K_eV": {"Sr": -4.2}, "in_equilibrium_with": ["the phases into which the crystal would decompose, in its place", "elemental Ge", "solid SrSe from the Materials Project", "solid Sr₂Ge₂Se₅ from the Materials Project"]}, "unpaired_electrons": {"-1": 1, "-2": 0}}, "ground_state": {"method": "r²SCAN", "program": "our DFT code", "energy_above_hull_meV_per_atom": 12, "magnetic_order": "none"}, "notes_on_the_results": {"notes": ["Aligned by the mean electrostatic potential, HSE06's valence-band top lies 0.62 eV below r²SCAN's, and its conduction-band bottom 0.15 eV above r²SCAN's, whose gap is 0.92 eV with the supercell's settings. Unless it is said below, a deep level stays put while those edges move, so its depth changes by that edge's shift.", "The level (0/−1) isn't given: a further hole may well be held like the one before it, but this method can't show how deeply. It isn't known whether the defect can turn positive. At a charge of −1 the hole has a wide orbital made of the band's own states, so that hole's energy is counted from the valence-band top, and moves with it from r²SCAN to HSE06.", "At a charge of −2, its 8 nearest Se (at first 3.19 to 3.33 Å away) move by under 0.05 Å on average, and its 4 nearest Cu (at first 3.40 to 3.83 Å away) move about 0.05 Å inwards. At a charge of −1, with one unpaired electron, its 8 nearest Se (at first 3.19 to 3.33 Å away) move by under 0.05 Å on average, and its 4 nearest Cu (at first 3.40 to 3.83 Å away) move about 0.05 Å inwards.", "These energies put the crystal 12 meV per atom above its competing phases of other formulas, which is within the functional's error, so it is taken as level with them, which narrows the chemical potentials' range or fixes them.", "The following capture's numbers are only for information, and aren't settled, since a carrier has a wide orbital, which so small a cell confines. At a charge of −1 the defect can capture an electron from the conduction-band bottom, which frees 1.45 eV. The atoms then move, by 0.9 amu^½ Å in mass-weighted distance, and give 0.07 eV to phonons, so the emission peaks at 1.38 eV. Of that relaxation, 0.06 eV is the correction for the cell's size, mostly for the ions' polarisation beyond it. The motion and its forces are only those within the cell. They relax too little within the cell for the phonons' energy to be told from noise, but by a classical estimate the band is 0.14 eV wide at half its height at 300 K. As it came, that energy is 19 meV, for a Huang–Rhys factor of 3.7, which is only for information. The two states' parabolas cross 6.6 eV up, which is the classical barrier to capture without light. Any error in HSE06's gap passes into these energies.", "These numbers aren't settled, and are only for information. With the Fermi level at the valence-band top, the formation energy came out at 2.14 eV or less at a charge of 0. A bound isn't a run's energy, but that of the next charge with a weakly bound carrier added.", "With the Fermi level less than 0.46 eV below the conduction-band bottom its energy is below zero, so it would form until it had pushed the Fermi level back."], "on_the_method": {"known_error": "This sort of defect wasn't checked systematically, but donors' levels deeper than 0.1 eV were 0.4 eV from measured ones on average, and anion vacancies' 0.6 eV; formation energies were 0.5 eV off for Schottky and Frenkel pairs, nearly all in halides, and a like calculation of neutral oxygen vacancies was 0.8 eV off."}}, "run_times": {"this_property": ["Our DFT code, r²SCAN single point (16 atoms, 32 k-points): 11 s on 4 vCPUs (Intel Xeon 6975P-C).", "Our DFT code, HSE06 single point with band energies (16 atoms, 63 k-points, bands at 3 k-points): 6.8 min on 16 vCPUs (Intel Xeon).", "Our DFT code, r²SCAN single point with band energies (16 atoms, 63 k-points, bands at 4 k-points): 29 s on 4 vCPUs (Intel Xeon).", "Our DFT code, r²SCAN DFPT Γ-point phonons, permittivity and Born charges with their ground state (16 atoms, 75 k-points, 320-point k-mesh for the density and further k-points of its own for the field's response): 8.2 min on 16 vCPUs (AMD EPYC).", "pydefect, finite-size charge corrections, 11 runs: 2 to 3 s each on 4 vCPUs (Intel Xeon), summing to 25 s.", "Its runs, timed or not, include those on the perfect crystal, and any on an element, but not those behind its hull of competing phases."]}}